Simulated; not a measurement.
{"formula": "SrY2PdO6", "space_group": "P2_1/c", "property": "band gap under pressure", "method": {"name": "r²SCAN, from cells of slightly less and more volume with the shape and atoms relaxed, at 0 K", "program": "dft", "known_error": "In our tests of r²SCAN on nine mostly stiff crystals without moments, the gap's dE/d ln V was on average 1.0 eV from the measured one and its dE/dP 7 meV per GPa, though a soft crystal's error per GPa can be many times that."}, "notes": ["The remaining notes are on the crystal's structure and ground state.", "In our tests on compounds of Rh, Ir, Pd, Pt or Au with oxygen or a halogen, the gap in r²SCAN was typically 30 to 50% narrower than HSE06's, which may itself be too wide."], "caution": "The crystal's structure or ground state is in some doubt; see the notes after the results.", "values": {"gap_slope_with_pressure_meV_per_GPa": 11.5, "gap_slope_with_log_volume_eV": -1.27, "least_direct_gap_slope_with_log_volume_eV": -2.44, "hydrostatic_bulk_modulus_GPa": 110}, "structure": {"cell": {"a": 5.519, "b": 6.004, "c": 9.983, "beta": 124.26}, "sites": [["Y", "4e", 0.2281, 0.0376, 0.7185], ["Sr", "2a", 0, 0, 0], ["Pd", "2d", 0.5, 0, 0.5], ["O", "4e", 0.1488, 0.1225, 0.2888], ["O", "4e", 0.2108, 0.657, 0.0236], ["O", "4e", 0.4576, 0.2397, 0.1198]], "relaxed_in": "r²SCAN", "starting_structure": "a guess, made by putting other elements into a known structure and scaling its cell"}, "ground_state": {"method": "r²SCAN", "program": "dft", "energy_above_hull_meV_per_atom": 120, "band_gap_eV": 2.07, "magnetic_order": "none"}, "notes_on_the_results": {"notes": ["With 2% less and more volume (steps of 0.02 in ln V), and the shape and atoms relaxed, the pressure changes by +2.29 and −2.10 GPa, which is a bulk modulus of 110 GPa. Each 1% of volume changes a by 0.21%, b by 0.17% and c by 0.45%, and the angles too.", "The r²SCAN gap changes by +22 meV when squeezed and by −28 meV when stretched, so dE/d ln V is −1.27 eV and dE/dP is 11.5 meV per GPa.", "The least direct gap changes by +49 meV when squeezed and by −48 meV when stretched, so its dE/d ln V is −2.44 eV and its dE/dP is 22.2 meV per GPa.", "The remaining notes are on the crystal's structure and ground state.", "The crystal's relaxation moved far from the starting structure."]}, "run_times": {"this_property": ["r²SCAN relaxation in a fixed cell, 7 runs (20 atoms, 140 k-points): from 13 s (1 step) to 25 s (5 steps) on 16 vCPUs (AMD EPYC), summing to 2.3 min.", "r²SCAN single point with band energies, 3 runs (20 atoms, 36 k-points, bands at 57 k-points): 9 to 13 s each on 16 vCPUs (AMD EPYC), summing to 32 s.", "Together these used 45 vCPU-minutes."]}}